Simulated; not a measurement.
{"property": "cleavage", "host": "TiAl", "host_structure": "L1₀", "plane": "(1 1 0)", "series": ["The cleavage of L1₀ TiAl", "The cleavage of L1₀ crystals on (1 1 0)"], "definition": "The work of separation is the energy to part the crystal at a cut, per unit area, and so is the sum of the two new faces' energies. The rigid one moves the two sides apart with no atom relaxed, and the traction is its slope with the opening. The cut is the one with the lowest relaxed work that was found in the plane's own cell, and the lowest work also counts any wider cell that was searched. Griffith's toughness is the stress intensity at which a sharp mode-I crack on this plane releases the lowest work, by anisotropic elasticity in plane strain. It is given as a range over the directions of the crack's front. It leaves out lattice trapping and plastic flow, so a ductile metal's real toughness is far higher. The z axis is the plane's normal, so a slab's upper face is (1 1 0).", "method": "r²SCAN in VASP 6.6.1 (a patched build), on 12 atoms that are 16.9 Å thick, in a cell of 2.81 × 4.06 Å, with about 12.5 Å of vacuum once they're apart. The learned potential PET-MAD ranked 1 cut of the plane's own cell, and searched the lowest for other forms, in 58 relaxations from shakes and bursts of heat. It searched 3 doubled cells and the 2×2 one likewise, for reconstructions and stepped cuts, in 1806 more. r²SCAN then relaxed the starts that are listed, and every value and structure here is DFT's. No atom was added or removed, and a reconstruction of a longer period would be missed. Proposed forms in which a layer peels off were left out, since in a metastable crystal they begin another phase. So were clean faces on which the search's heat or hard shakes had put an atom on another element's site, or sunk one metal below another, which takes diffusion. The slab's middle, with 4 of its atoms, was held as in the crystal. The rest was relaxed on 72 k-points, and the energy is on 180 k-points, with Methfessel–Paxton smearing of 0.2 eV and, where its faces differ, a dipole correction. A relaxation had that only if the slab has a gap and its two vacuum levels differ by over 1 eV. The closed cell has the same points in the plane, and its cut was opened by lengthening its third vector, with fewer points along that as it opens, which can move the curve's tail by up to 3% of the work. All values are from plane waves to 600 eV and the PAW datasets Ti_sv_GW and Al. Stresses were corrected for the basis's Pulay stress. Moments, parallel on each face, were tried on any d elements among the atoms that lose bonds. A magnetic state is given if it's over 4 meV lower, so where moments are just setting in, a traction can be too high by a few per cent of the peak. PBEsol, RPBE and r²SCAN+rVV10 repeated the key energies, and the traction at r²SCAN's peak, as single points on its structures, strained to their own lattices, but for r²SCAN+rVV10, which is on r²SCAN's. The other functionals had the starting moments of r²SCAN's magnetic states, and tried no others. Bader's charges are from critic2. Neighbours are listed out to 3.43 Å, or to 1.22 times the nearest one's distance if that is more, and gaps are those on the k-mesh. There is no spin–orbit coupling, zero-point motion or temperature.", "known_errors": "The main method missed its check against published measurements, most of them taken from abstracts or at second hand: Griffith's toughness was off by 64% (1.3 MPa√m) at the median of 12 measured planes of metallic crystals, and too low in 9, as plastic flow adds to the real one, and the order was right in 60% of the pairs whose measurements differ by over 30%. The plane of lowest toughness was one that is seen to cleave most readily in 36 of 47 crystals. In a sample of planes, a finer k-mesh or a thicker slab moved the work by under 1%, but by 3% where a face reconstructs deeply. Single points in a second code, our DFT code, on the same structures gave most works within 2%, and all within about 4%. With dispersion a slab still attracts its images: twice the vacuum raised such functionals' works by up to 0.013 J/m², which is 3% of a layered crystal's. A harder search of the wider cells was then added wherever a wider form competes, except in metallic elements, but such a plane may have a still lower one. The traction is that of the cut of the lowest rigid work, and on the learned potential another cut's peak is over 10% lower in 4% of planes.", "doubts": ["Some of these results are doubtful; see the notes after them."], "rigid_work_of_separation_J_per_m2": {"r2SCAN": 4.22, "PBEsol": 4.49, "RPBE": 3.82, "r2SCAN+rVV10": 4.59}, "relaxed_work_of_separation_J_per_m2": {"r2SCAN": 4.13, "PBEsol": 4.4, "RPBE": 3.73, "r2SCAN+rVV10": 4.5}, "agreement_on_the_lowest_work": "The methods span 0.77 J/m², or 18% of their mean size.", "peak_traction_GPa": {"r2SCAN": 23.7, "PBEsol": 23.3, "RPBE": 20.6, "r2SCAN+rVV10": 24.4}, "agreement_on_the_traction": "The methods span 3.8 GPa, or 17% of their mean size.", "opening_at_the_peak_r2SCAN_ang": 0.75, "Griffith_toughness_r2SCAN_MPa_sqrt_m": [0.84, 0.94], "stiffness_along_the_normal_r2SCAN_GPa": 213, "cut": {"bonds_broken_in_the_cell": "1 Ti–Ti of 2.81 Å, 1 Al–Al of 2.81 Å, 4 Ti–Al of 2.84 Å", "outermost_atoms": "1 Al on the upper face and 1 Ti on the lower", "gap_between_its_atomic_planes_ang": 1.41, "bonds_broken_per_nm2": 52.5, "rigid_work_per_broken_bond_r2SCAN_eV": 0.5}, "perfect_crystal_r2SCAN": {"space_group": "P4/mmm (123)", "conventional_cell_to_which_the_indices_refer": {"a_ang": 3.975, "c_ang": 4.062}, "atoms": [{"element": "Ti", "neighbours_ang": "4 Ti at 2.811, 8 Al at 2.842", "bader_charge_e": 0.74}, {"element": "Al", "neighbours_ang": "4 Al at 2.811, 8 Ti at 2.842", "bader_charge_e": -0.74}]}, "rigid_opening_r2SCAN": {"columns": ["opening_ang", "energy_J_per_m2", "traction_GPa", "largest_moment_muB"], "rows": ["0 | 0.0 | 0.09 | –", "0.15 | 0.088 | 10.7 | –", "0.3 | 0.304 | 17.4 | –", "0.45 | 0.546 | 20.7 | 0.59", "0.6 | 0.876 | 23.0 | 0.6", "0.75 | 1.221 | 23.7 | 0.6", "0.8 | 1.34 | 23.6 | 0.6", "1.05 | 1.914 | 21.8 | 0.6", "1.4 | 2.614 | 17.6 | 0.6", "1.9 | 3.343 | 11.9 | 0.59", "2.6 | 3.882 | 4.56 | 1.13", "3.6 | 4.138 | 1.23 | 1.17", "apart | 4.222 | – | 1.18"]}, "starts_on_the_coarser_mesh_r2SCAN": [{"start": "the rigid cut", "work_J_per_m2": 4.4}, {"start": "a trial of moments", "work_J_per_m2": 4.13, "ended": "as the one given"}, {"start": "a shake of the best", "work_J_per_m2": 4.13}, {"start": "the potential's lowest", "cells": 2, "cut": "another, which is stepped", "work_J_per_m2": 4.18}], "relaxed_slab_r2SCAN": {"work_function_eV": {"upper_face": 4.18, "lower_face": 3.86}, "moment_muB_per_cell": 2.06, "outermost_atoms_of_the_upper_face": [{"element": "Al", "depth_ang": 0.0, "moved_outwards_ang": -0.09, "moved_sideways_ang": 0.0, "neighbours_ang": "1 Al at 2.710, 4 Ti at 2.786, 2 Al at 2.811", "bader_charge_e": -0.47, "moment_muB": 0.0}, {"element": "Ti", "depth_ang": 1.29, "moved_outwards_ang": 0.03, "moved_sideways_ang": 0.0, "neighbours_ang": "4 Al at 2.786, 2 Ti at 2.811, 1 Ti at 2.842, 4 Al at 2.849", "bader_charge_e": 0.78, "moment_muB": -0.06}], "outermost_atoms_of_the_lower_face": [{"element": "Ti", "depth_ang": 0.0, "moved_outwards_ang": -0.12, "moved_sideways_ang": 0.0, "neighbours_ang": "1 Ti at 2.688, 4 Al at 2.783, 2 Ti at 2.811", "bader_charge_e": 0.49, "moment_muB": 1.12}, {"element": "Al", "depth_ang": 1.28, "moved_outwards_ang": 0.0, "moved_sideways_ang": 0.0, "neighbours_ang": "4 Ti at 2.783, 3 Al at 2.813, 4 Ti at 2.841", "bader_charge_e": -0.85, "moment_muB": -0.03}], "structure": {"cell_ang": [[2.811, 0.0, 0.0], [0.0, 4.062, 0.0], [0.0, 0.0, 28.0]], "atoms_ang": ["Ti 0.000 0.000 6.371", "Al -1.405 2.031 7.654", "Ti 0.000 0.000 9.059", "Al -1.405 2.031 10.470", "Ti 0.000 0.000 11.872", "Al -1.405 2.031 13.277", "Ti 0.000 0.000 14.683", "Al -1.405 2.031 16.088", "Ti 0.000 0.000 17.488", "Al -1.405 2.031 18.910", "Ti 0.000 0.000 20.331", "Al -1.405 2.031 21.620"]}}, "notes_on_the_results": {"doubts": ["From either of two starts, a single point for PBEsol's value kept under half the moments of the state that it repeats, so it may be another magnetic state's.", "From either of two starts, a single point for RPBE's value kept under half the moments of the state that it repeats, so it may be another magnetic state's.", "r²SCAN gave the host's atoms at the faces moments of up to 1.18 μB, though the crystal isn't a magnet. It tends to overstate metals' magnetism."]}, "run_times": ["r²SCAN relaxation of the crystal, in VASP (2 atoms): 382 s on 16 vCPUs (AMD EPYC).", "a search of cuts and their faces on the learned potential PET-MAD (12 atoms): 117 s on 16 vCPUs (AMD EPYC).", "r²SCAN relaxation of a slab, in VASP, 2 runs (12 atoms): 399 to 6,962 s each on 16 vCPUs (AMD EPYC).", "r²SCAN relaxation of a slab, from a shake, in VASP (12 atoms): 2,488 s on 16 vCPUs (AMD EPYC).", "r²SCAN single point of the closed cell, in VASP (12 atoms): 440 s on 16 vCPUs (AMD EPYC).", "r²SCAN single point of a slab, in VASP, 2 runs (12 atoms): 3,212 to 3,649 s each on 16 vCPUs (AMD EPYC, Intel Xeon).", "r²SCAN single point of a partly opened cut, in VASP, 10 runs (12 atoms): 435 to 32,697 s each on 16 vCPUs (AMD EPYC, Intel Xeon).", "a single point, in VASP, with no result as it passed its time limit: 36,004 s on 16 vCPUs (Intel Xeon).", "r²SCAN single point of a partly opened cut, in VASP (12 atoms): 8,584 s on 32 vCPUs (AMD EPYC).", "PBEsol relaxation of the crystal, in VASP (2 atoms): 45 s on 16 vCPUs (AMD EPYC).", "PBEsol single point of the closed cell, in VASP (12 atoms): 220 s on 16 vCPUs (AMD EPYC).", "PBEsol single point of a slab, in VASP, 4 runs (12 atoms): 693 to 1,363 s each on 16 vCPUs (AMD EPYC, Intel Xeon).", "PBEsol single point of a partly opened cut, in VASP, 2 runs (12 atoms): 481 to 612 s each on 16 vCPUs (AMD EPYC).", "RPBE relaxation of the crystal, in VASP (2 atoms): 51 s on 16 vCPUs (AMD EPYC).", "RPBE single point of the closed cell, in VASP (12 atoms): 214 s on 16 vCPUs (AMD EPYC).", "RPBE single point of a slab, in VASP, 4 runs (12 atoms): 768 to 2,208 s each on 16 vCPUs (AMD EPYC, Intel Xeon).", "RPBE single point of a partly opened cut, in VASP, 2 runs (12 atoms): 448 to 781 s each on 16 vCPUs (AMD EPYC, Intel Xeon).", "r²SCAN+rVV10 single point of the closed cell, in VASP (12 atoms): 416 s on 16 vCPUs (Intel Xeon).", "r²SCAN+rVV10 single point of a slab, in VASP, 2 runs (12 atoms): 2,585 to 3,026 s each on 16 vCPUs (AMD EPYC, Intel Xeon).", "r²SCAN+rVV10 single point of a partly opened cut, in VASP (12 atoms): 6,955 s on 16 vCPUs (AMD EPYC).", "a search of faces in a wider cell on the learned potential PET-MAD, 10 runs (24 to 48 atoms): 294 to 2,373 s each on 16 vCPUs (AMD EPYC).", "r²SCAN relaxation of a slab, in VASP, 2 runs (24 atoms): 502 to 7,774 s each on 32 vCPUs (AMD EPYC).", "r²SCAN phonons and stiffness of the unstrained crystal, in VASP (32 atoms): 2,165 s on 32 vCPUs (AMD EPYC)."]}